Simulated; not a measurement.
{"formula": "GdRh", "space_group": "Pm-3m", "property": "relaxed structure and ground state", "method": {"name": "r²SCAN", "program": "VASP 6.6.1", "in_general": "The crystal is relaxed with density functional theory in VASP, a plane-wave PAW code, using r²SCAN, a meta-GGA functional, with spin. DFT starts from a learned potential's guess (PET-MAD or PET-OMat) where that lies near the starting structure, and from the starting structure too where the guess goes far. A few collinear magnetic orders are tried wherever a moment survives, and the relaxation keeps the starting symmetry unless such an order lowers it. All this is at 0 K, for perfectly ordered crystals, without zero-point energy, spin–orbit coupling, a Hubbard U or long-range dispersion forces. VASP gives the energies, forces and stresses, and our own optimiser moves the atoms and the cell, with the stress corrected for the finite cutoff."}, "structure": {"cell": {"a": 3.447}, "sites": [["Gd", "1a", 0, 0, 0], ["Rh", "1b", 0.5, 0.5, 0.5]], "relaxed_in": "r²SCAN", "starting_structure": "a measured one from the Crystallography Open Database", "before_relaxation": {"space_group": "Pm-3m", "cell": {"a": 3.435}, "sites": [["Gd", "1a", 0, 0, 0], ["Rh", "1b", 0.5, 0.5, 0.5]]}}, "values": {"volume_Å3_per_atom": 20.49, "density_g_per_cm3": 10.54, "formation_energy_eV_per_atom": -0.779, "cohesive_energy_eV_per_atom": 5.5, "band_gap_eV": 0.0, "magnetic_order": "ferromagnetic", "net_spin_moment_μB_per_formula_unit": 6.96, "largest_atomic_spin_moment_μB": 7.08}, "measured": ["Measured at an unlisted temperature: a = 3.435 Å (Zeitschrift für Metallkunde 64, 197, 1973; COD 1523669). The relaxed volume is 1.1% larger."], "notes_on_the_results": {"notes": ["Relaxed GdRh: space group Pm-3m, 2 atoms in the primitive cell, 20.49 Å³ per atom, 10.54 g/cm³", "Neighbours: Gd has 8 Rh at 2.99 Å and 6 Gd at 3.45 Å. Rh has 8 Gd at 2.99 Å and 6 Rh at 3.45 Å.", "Formation energy: −0.779 eV per atom, from ferromagnetic hcp Gd (space group P6_3/mmc) and fcc Rh (space group Fm-3m).", "Cohesive energy: 5.50 eV per atom, from free atoms. The elements' own are Gd 4.02, Rh 5.42. These all leave out spin–orbit coupling, which usually lowers a free atom's energy more than a bound one's, and so would probably lower the crystal's cohesive energy.", "Magnetism: ferromagnetic, with a net moment of 6.96 μB per formula unit (μ₀M = 1.978 T). The moments within atomic spheres, whose radii are about 0.4 of each atom's shortest bond and so grow with it, are Gd 7.08, Rh −0.35 μB. The opposed moments on Rh are too small to count in the order's name, and over 0.5 μB they would make it ferrimagnetic.", "This is the lowest state found from ten collinear starts. On the structure relaxed from parallel spins, rougher runs with fewer k-points give the states these energies in meV per Gd, by the share of pairs that are opposed: parallel, 0; 1/3 of Gd–Gd at 3.45 Å and 2/3 at 4.88 Å (no moment on Rh), +16.0; 2/3 of Gd–Gd at 3.45 Å and 2/3 at 4.88 Å (no moment on Rh), +16.4. With the full k-points, and relaxed only where that promised a gain, the best other state lies 11.1 meV per Gd higher. The list leaves out further states, from +16.9 up.", "Band gap (r²SCAN): none, so it is a metal. The density of states at the Fermi level, averaged over about 0.1 eV, is 0.41 per eV per atom. Its spin polarisation is 1%, in favour of the minority spin."]}, "run_times": {"this_calculation": ["VASP, r²SCAN single point, 11 runs (spin-polarised, light settings): from 24 s (2 atoms, 108 k-points) to 13 min (8 atoms, 256 k-points) on 4 vCPUs (Intel Xeon), summing to 60 min.", "VASP, r²SCAN single point, 2 runs (8 atoms, spin-polarised): 5.0 min (256 k-points, light settings) and 13 min (864 k-points) on 16 vCPUs.", "The learned potential PET-OMat, finite-difference Hessian to precondition DFT's relaxation, 3 runs (2 atoms): 10 to 12 s each on 4 vCPUs (AMD EPYC), summing to 33 s.", "VASP, r²SCAN relaxation (2 atoms, 1,024 k-points, spin-polarised, 2 steps): 2.0 min on 4 vCPUs (Intel Xeon).", "VASP, r²SCAN relaxation, 2 runs (2 atoms, spin-polarised, 2 steps): 2.2 min (3,456 k-points) and 3.3 min (2,916 k-points) on 16 vCPUs.", "VASP, r²SCAN single point with band energies (2 atoms, 3,456 k-points, bands at 118 k-points, spin-polarised): 83 s on 16 vCPUs (AMD EPYC).", "Together these used 11 vCPU-hours."]}}